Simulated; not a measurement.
{"formula": "Fe3B7O13Cl", "space_group": "R3c", "property": "altermagnetism and spin splitting", "method": {"name": "r²SCAN+U (U = 2.5 eV on Fe)", "program": "dft", "known_error": "Its classing of a given order agreed with a second analysis for all 137 antiferromagnets in our tests, and r²SCAN overstated the largest splitting by 40% in the one metal that we set against photoemission (Yang et al., arXiv:2405.12575)."}, "notes": ["The splittings leave out spin–orbit coupling, and are between each band and the same band of the other spin at its k-point. A mean splitting is over a mesh of 251 k-points that is skewed to keep off the planes where symmetry allows no splitting. Bands are paired in order of energy, which understates a splitting where they cross.", "The remaining notes are on the crystal's structure and ground state.", "In our tests on oxides, the gap in r²SCAN with a U missed measured ones by 0.5 eV on average, and was about as often too wide as too narrow.", "r²SCAN+U can choose the wrong magnetic order, or give one to a crystal that really has none.", "With a U, an order of the d orbitals can distort a crystal far more than it really does."], "caution": "The crystal's structure or ground state is in some doubt; see the notes after the results.", "values": {"is_altermagnet": true, "largest_spin_moment_within_a_sphere_μB": 3.42, "wave_type": "g", "mean_splitting_in_the_top_1_eV_of_filled_states_eV": 0.0, "mean_splitting_in_the_bottom_1_eV_of_empty_states_eV": 0.0, "largest_splitting_in_those_filled_states_eV": 0.002, "is_clearly_below_other_sorts_of_order": true, "best_other_order_less_best_altermagnet_meV_per_magnetic_atom": 0.8}, "structure": {"cell": {"a": 8.64, "c": 21.052}, "sites": [["Fe", "18b", 0.0382, 0.5184, 0], ["B", "6a", 0, 0, 0.1095], ["B", "18b", 0.0051, 0.501, 0.2558], ["B", "18b", 0.0997, 0.2023, 0.4773], ["O", "6a", 0, 0, 0.493], ["O", "18b", 0.0009, 0.1592, 0.6121], ["O", "18b", 0.0231, 0.2246, 0.9185], ["O", "18b", 0.0304, 0.4443, 0.6943], ["O", "18b", 0.0752, 0.3786, 0.1354], ["Cl", "6a", 0, 0, 0.2738]], "relaxed_in": "r²SCAN+U (U = 2.5 eV on Fe)", "starting_structure": "a calculated one from the Materials Cloud three-dimensional crystals database, as copied in the data set Massive Atomic Diversity"}, "ground_state": {"method": "r²SCAN+U", "program": "dft", "energy_above_hull_meV_per_atom": 0, "magnetic_order": "antiferromagnetic"}, "notes_on_the_results": {"notes": ["In the calculated order, spins are parallel out to 3.82 Å, and opposed in all of the Fe–Fe pairs at 4.33 Å and in none at 4.81 Å. The real crystal's pattern can be another.", "It is an altermagnet, of g-wave type. No translation or inversion takes one spin's atoms to the other's, but a glide reflection does. So the two spins' bands are split, with a sign that changes across four surfaces through Γ. Of the orders that were searched, the best that isn't an altermagnet lies 1 meV per Fe higher. An order that alternates from cell to cell is no altermagnet. For each of the 3 distinct ways to double the cell, the one that is most like this order was also run, with no atom moved from this order's own relaxed structure. The lowest of those, which alternates across the (012) planes, lies 0.8 meV per Fe higher. The energy that is given for the best other order counts the lowest of the doubled cells too.", "Its class and wave type belong to the distorted crystal, and can be others in space group F-43c, with which the relaxation began.", "The remaining notes are on the crystal's structure and ground state.", "The crystal's relaxation moved far from the starting structure.", "The crystal's relaxation began in space group F-43c with 48 atoms in the primitive cell, and didn't keep that symmetry."]}, "run_times": {"this_property": ["r²SCAN+U single point with band energies (48 atoms, 108 k-points, bands at 125 k-points, spin-polarised): 2.4 min on 16 vCPUs (AMD EPYC).", "r²SCAN+U single point, 4 runs (spin-polarised): from 35 s (48 atoms, 4×4×4 k-mesh) to 2.3 min (96 atoms, 32 k-points) on 16 vCPUs (AMD EPYC), summing to 5.0 min.", "Together these used 2.0 vCPU-hours."]}}